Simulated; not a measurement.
{"formula": "CaSi2O5", "space_group": "C2/c", "property": "relaxed structure and ground state", "method": {"name": "rev-vdW-DF2", "program": "VASP 6.6.1", "in_general": "The crystal is relaxed with density functional theory in VASP, a plane-wave PAW code, using rev-vdW-DF2, a nonlocal van der Waals functional, with spin. DFT starts from a learned potential's guess (PET-MAD or PET-OMat) where that lies near the starting structure, and from the starting structure too where the guess goes far. A few collinear magnetic orders are tried wherever a moment survives, and the relaxation keeps the starting symmetry unless such an order lowers it. All this is at 0 K, for perfectly ordered crystals, without zero-point energy, spin–orbit coupling or a Hubbard U. VASP gives the energies, forces and stresses, and our own optimiser moves the atoms and the cell, with the stress corrected for the finite cutoff."}, "structure": {"cell": {"a": 6.37, "b": 8.438, "c": 6.584, "beta": 113.22}, "sites": [["Ca", "4e", 0, 0.3291, 0.25], ["Si", "4a", 0, 0, 0], ["Si", "4e", 0, 0.6857, 0.25], ["O", "4e", 0, 0.0609, 0.25], ["O", "8f", 0.0977, 0.2005, 0.6039], ["O", "8f", 0.1967, 0.4337, 0.9156]], "relaxed_in": "rev-vdW-DF2", "starting_structure": "a guess that was made from an entry of the Crystallography Open Database, and that a learned potential may have relaxed", "before_relaxation": {"space_group": "C2/c", "cell": {"a": 6.407, "b": 8.484, "c": 6.623, "beta": 113.15}, "sites": [["Ca", "4e", 0, 0.3291, 0.25], ["Si", "4a", 0, 0, 0], ["Si", "4e", 0, 0.686, 0.25], ["O", "4e", 0, 0.0596, 0.25], ["O", "8f", 0.0958, 0.2003, 0.6029], ["O", "8f", 0.1967, 0.4331, 0.9132]]}}, "values": {"volume_Å3_per_atom": 10.16, "density_g_per_cm3": 3.6, "formation_energy_eV_per_atom": -3.025, "band_gap_eV": 4.98, "least_direct_gap_eV": 5.16, "magnetic_order": "none"}, "notes_on_the_results": {"notes": ["Relaxed CaSi₂O₅: space group C2/c, 16 atoms in the primitive cell, 10.16 Å³ per atom, 3.60 g/cm³", "Neighbours: Ca has 9 O (7 at 2.26 to 2.42 and 2 at 3.06 Å) and 1 Si at 3.01 Å [2 more O at 3.39 Å]. Si1 has 6 O (2 at 1.72, 2 at 1.84 and 2 at 1.87 Å) [SiO₆ octahedron]. Si2 has 4 O (2 at 1.64 and 2 at 1.65 Å) [SiO₄ tetrahedron, angles 104 to 112°]. O1 has 2 Si at 1.72 Å (145° apart) and 1 Ca at 2.26 Å. O2 has 2 Si at 1.65 and 1.84 Å (127° apart) and 2 Ca at 2.37 and 2.42 Å. O3 has 2 Si at 1.64 and 1.87 Å (144° apart) and 2 Ca at 2.38 and 3.06 Å. The shortest Si–Si distance is 3.12 Å and Ca–Ca 3.81 Å.", "Formation energy: −3.025 eV per atom, from fcc Ca (space group Fm-3m), Si (space group Fd-3m) and O₂ molecules.", "Magnetism: no moments survive from a start with parallel spins.", "Band gap (rev-vdW-DF2): 4.98 eV, indirect, from a point near k = (0.43, 0, −0.19) to Γ. The least direct gap is 5.16 eV, at Γ. Here k is in the reciprocal axes of the conventional cell."]}, "run_times": {"this_calculation": ["The learned potential PET-MAD, first guess at the structure, which DFT may not use (16 atoms): 13 s on 4 vCPUs (AMD EPYC).", "VASP, rev-vdW-DF2 single point, 2 runs (16 atoms): 37 s (30 k-points, spin-polarised, light settings) and 52 s (144 k-points) on 32 vCPUs.", "The learned potential PET-OMat, finite-difference Hessian to precondition DFT's relaxation (16 atoms): 13 s on 4 vCPUs (AMD EPYC).", "VASP, rev-vdW-DF2 relaxation (16 atoms, 30 k-points, 3 steps): 62 s on 32 vCPUs (AMD EPYC).", "VASP, rev-vdW-DF2 single point with band energies (16 atoms, 63 k-points, bands at 130 k-points): 89 s on 32 vCPUs (AMD EPYC).", "Together these used 2.2 vCPU-hours."]}}